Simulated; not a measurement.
{"formula": "ZrFe4P2", "space_group": "P4_2/mnm", "property": "thermal expansion", "method": {"name": "the quasi-harmonic approximation to first order (Grüneisen's relation), by finite displacements in r²SCAN", "program": "The DFT code for the forces and stresses, with our own scripts for the phonons and their sums", "known_error": "In our test of r²SCAN on 24 metals, mostly elements, which left out unsettled results, the mean coefficient near 300 K was typically 10% from the measured one, and nine in ten were within 27%."}, "notes": ["Wavevectors q are in the reciprocal axes of the conventional cell.", "The remaining notes are on the crystal's structure and ground state.", "r²SCAN can give a metal moments that are too large, or that the real one lacks, and can choose the wrong order."], "values": {"mean_linear_expansion_at_300_K_1e-6_per_K": null}, "structure": {"cell": {"a": 7.029, "c": 3.637}, "sites": [["Zr", "2a", 0, 0, 0], ["Fe", "8i", 0.1598, 0.5898, 0], ["P", "4f", 0.289, 0.289, 0]], "relaxed_in": "r²SCAN", "starting_structure": "a calculated one from the Materials Project"}, "ground_state": {"method": "r²SCAN", "program": "dft", "energy_above_hull_meV_per_atom": 0, "magnetic_order": "ferromagnetic"}, "notes_on_the_results": {"notes": ["The expansion isn't settled, since its modes vary too much over the zone: a set of wavevectors and a finer one give mean linear coefficients of 10.8 and 11.0 × 10⁻⁶/K, and differ by up to 5.2 along an axis. The numbers that follow may be far off, and aren't counted as results. The phonons are frozen waves at 3 special wavevectors, in supercells of up to 56 atoms, with the crystal pulled and pushed by up to 0.8%. As a check, a set that samples the zone more coarsely (2 special wavevectors, in supercells of up to 28 atoms) gives a mean coefficient of 10.8 × 10⁻⁶/K and a mean Grüneisen parameter of 1.67, both at 300 K. Along an axis the two sets' coefficients differ by up to 5.2 × 10⁻⁶/K. Both sets were chosen by the learned potential PET-OMat, which gives 16.1 × 10⁻⁶/K for the mean coefficient at 300 K, on a structure that the potential relaxed and DFT didn't.", "At 300 K the mean linear coefficient is 11.0 × 10⁻⁶/K: 18.0 across c and −3.0 along c. The mean coefficient is 6.3 at 100 K, 9.9 at 200 K, 11.5 at 400 K, 11.7 at 500 K, 11.8 at 700 K and 11.8 at 1000 K, and averages 11.7 from 300 to 1000 K. By 1300 K its length along an axis has changed by over 1.7%, beyond which this first-order theory isn't trusted. At face value, and if the crystal stays solid, it gives 11.8 at 1300 K. The modes and the stiffness are kept as at 0 K, so above 300 K a real crystal's coefficient usually rises further than these do.", "At 300 K the coefficient is the mean Grüneisen parameter, 1.70, times the heat capacity, 2.93 J/(K cm³), over three times the bulk modulus, 150.9 GPa by Reuss's bound, all at the volume that zero-point motion gives at 0 K. The first two multiply to the thermal pressure coefficient, by which the pressure rises at fixed volume: 4.98 MPa/K. The full quasi-harmonic approximation, which lets the crystal soften as it swells, gives 11.6 × 10⁻⁶/K, which is no surer. Here the full approximation takes each frequency as a straight line in the strain. In our test on seven cubic crystals, a fifth to a third of its rise over the first-order value came from that simplification.", "The lowest third of the modes, at 123 cm⁻¹ on average and with 54% of their kinetic energy on Fe, have a Grüneisen parameter of 1.89, and add 4.3 × 10⁻⁶/K to the mean coefficient. For the middle third (206 cm⁻¹, 80% on Fe) those are 1.86 and 4.1, and for the highest (351 cm⁻¹, 62% on P) 1.45 and 2.7. In the coarser set of wavevectors the parameters differ from these by up to 0.14, and the frequencies by up to 1%. The electrons add −0.1 × 10⁻⁶/K to the mean coefficient. No mode at these wavevectors has a negative Grüneisen parameter.", "If the cell were held, the thermal pressure would grow by 5.05 across c and 4.30 along c, in MPa/K. The compliances that turn that into strain, at the volume of 0 K, are S₁₁ + S₁₂ = 6.72, S₁₃ = −3.71 and S₃₃ = 8.00 per TPa.", "Zero-point motion changes the static crystal's volume by +0.57%, and warming to 300 K by a further +0.65%, which makes 12.99 Å³ per atom. That takes the bulk modulus from the static crystal's 153.4 GPa to 148.2. The heat capacity at 300 K is 22.7 J/(K·mol of atoms) at constant volume, and 23.1 at constant pressure. Of each, 0.4 is the electrons'.", "The calculated modes' frequencies follow, in cm⁻¹ at the volume of 0 K, with each one's Grüneisen parameter under an even pressure in brackets. At X, which stands for 25.0% of the zone: 2 × 71 (1.19), 2 × 75 (1.95), 2 × 115 (1.67), 2 × 133 (1.61), 2 × 142 (1.15), 2 × 147 (2.12), 2 × 161 (1.88), 2 × 169 (1.19), 2 × 184 (1.63), 2 × 192 (2.01), 2 × 194 (1.98), 2 × 217 (1.77), 2 × 235 (2.04), 2 × 242 (1.88), 2 × 257 (1.55), 2 × 291 (1.35), 2 × 323 (1.38), 2 × 362 (0.98), 2 × 388 (1.67), 2 × 399 (1.21), 2 × 402 (1.70). At q = (1/2, 0, 1/4), which stands for 50.0% of the zone: 2 × 54 (1.26), 2 × 101 (2.00), 2 × 126 (1.80), 2 × 134 (1.29), 2 × 143 (1.66), 2 × 148 (1.55), 2 × 153 (2.82), 2 × 169 (2.59), 2 × 179 (1.75), 2 × 197 (1.72), 2 × 205 (1.81), 2 × 214 (1.74), 2 × 235 (2.08), 2 × 244 (2.13), 2 × 267 (1.66), 2 × 300 (1.49), 2 × 314 (1.50), 2 × 372 (1.25), 2 × 389 (1.38), 2 × 401 (1.43), 2 × 414 (1.38). At R, which stands for 25.0% of the zone: 2 × 82 (3.41), 2 × 107 (3.41), 2 × 117 (1.95), 2 × 135 (2.00), 2 × 142 (1.39), 2 × 145 (2.05), 2 × 153 (1.55), 2 × 158 (2.64), 2 × 177 (1.57), 2 × 206 (1.46), 2 × 208 (1.58), 2 × 225 (1.94), 2 × 228 (1.87), 2 × 253 (1.78), 2 × 269 (1.54), 2 × 307 (1.79), 2 × 310 (1.96), 2 × 375 (1.13), 2 × 397 (1.36), 2 × 407 (1.31), 2 × 426 (1.36).", "In DFT the crystal has no imaginary mode at the wavevectors that were calculated for these numbers, near the volume that zero-point motion gives it. The electrons are smeared by 0.25 eV, which can hide an instability that comes from states near the Fermi level. The crystal is stable throughout the zone in the learned potential PET-OMat, on a structure that the potential relaxed and DFT didn't. In a metal the axes are much less sure than their mean. Left out are defects, melting and other changes of phase, and any anharmonicity beyond the modes' shift with strain. The spins are held in their order of 0 K at every temperature, so the change of volume as that order is lost, as in Invar, is left out too, as is their heat capacity. Heat's excitation of an ion's low-lying d or f levels isn't calculated, so where such levels are unequally filled the axes can be far off.", "A separate calculation of its harmonic spectrum, by frozen waves, found no imaginary mode at its own wavevectors."]}, "run_times": {"this_property": ["The learned potential PET-OMat, relaxation, and quasi-harmonic phonons in supercells (14-atom unit cell): 76 s on 4 vCPUs (Intel Xeon).", "r²SCAN single point, 16 runs (14 atoms, 216 k-points, spin-polarised): 62 to 95 s each on 4 vCPUs (Intel Xeon), summing to 20 min.", "r²SCAN single point, 104 runs (spin-polarised): from 74 s (28 atoms, 80 k-points) to 8.1 min (56 atoms, 48 k-points) on 16 vCPUs, summing to 5.0 h.", "Together these used 81 vCPU-hours."]}}